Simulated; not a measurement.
{"formula": "Sr3Ag4Al2", "space_group": "C2/m", "property": "orbital make-up of the electronic states", "method": {"name": "r²SCAN, with Löwdin's projections of the states", "program": "our DFT code", "known_error": "In our tests on 61 crystals, our DFT code and VASP agreed within 0.05 eV on a centre and 1 point on a share nine times in ten, but another choice of orbitals often changes a share by 10 to 60% of itself, and typically moves a centre by 0.1 eV, or by 0.3 for an early metal's d and 0.7 for a metal's p."}, "notes": ["Our DFT code projects the states on free atoms' orbitals, made orthogonal by Löwdin's method, and our own script averages over energy, so counts and shares are approximate.", "A shell's centre is the mean energy of the middle 80% of its filled states, over all its element's atoms, and its marks are the means around their 10% and 90% points. Its count includes its share of the bonds, so a formally empty shell has one too.", "Energies are from the Fermi level, and states are counted down to −12 eV, or −17 for Al 3p. A shell may have gaps between its marks, so its centre is a mean and needn't be a level. Weight in a distant band can pull a mark far out, and the centre too.", "Densities of states are of both spins, and are converged to about 5%, except beside narrow peaks and in dips. Those at the Fermi level are averaged over about 0.1 eV, so beside a steep edge they take in its tail.", "The rest of the states lies in shells that aren't named, such as most elements' outer s, or in no orbital, as between the atoms. Most metals' empty p shells aren't projected on, so their neighbours' counts and shares take in part of that weight.", "The empty d shell of Sr is projected on for the shares, and not for the counts.", "The d shell of Sr is wide enough to take in part of the neighbours' states, so its weight at the Fermi level can be too high."], "structure": {"cell": {"a": 11.6, "b": 4.727, "c": 9.18, "beta": 111.24}, "sites": [["Sr", "2a", 0, 0, 0], ["Sr", "4i", 0.3696, 0, 0.3069], ["Ag", "4i", 0.1084, 0, 0.4199], ["Ag", "4i", 0.2757, 0, 0.9237], ["Al", "4i", 0.3306, 0, 0.6611]], "relaxed_in": "r²SCAN", "starting_structure": "a calculated one from the Alexandria database"}, "values": {"filled_shells": {"Ag 4d": {"electrons_per_atom": 9.9, "centre_eV": -5.11, "lower_mark_eV": -5.6, "upper_mark_eV": -4.5}, "Al 3p": {"electrons_per_atom": 2.8, "centre_eV": -1.92, "lower_mark_eV": -5.2, "upper_mark_eV": -0.2}}, "states_at_the_fermi_level_per_eV_per_atom": 0.54, "mean_states_per_eV_per_atom_in_ranges_from_the_fermi_level": {"−1.5 to 0 eV": 0.43, "−0.3 to 0 eV": 0.54, "0 to 0.3 eV": 0.52, "0 to 1.5 eV": 0.52}, "shares_at_the_fermi_level_percent": {"Al 3p": 38, "Sr 4d": 35, "Ag 4d": 4, "the rest": 24}, "states_at_the_fermi_level_per_eV_per_atom_of_its_element": {"Sr 4d": 0.56, "Ag 4d": 0.044, "Al 3p": 0.93}}, "ground_state": {"method": "r²SCAN", "program": "our DFT code", "energy_above_hull_meV_per_atom": 36, "magnetic_order": "none"}, "notes_on_the_results": {"notes": ["Within 1.5 eV of the Fermi level the density of states, per eV and atom and averaged over about 0.1 eV, is highest (0.68) at +0.45 eV. Within 1.5 eV of the Fermi level it is lowest (0.30) at the lower end of that range."]}, "run_times": {"this_property": ["Our DFT code, r²SCAN single point with density of states, 2 runs (9 atoms, 256 k-points, 1,800-point k-mesh for the density of states): 36 to 40 s each on 16 vCPUs (AMD EPYC).", "Of these, the runs added for the analysis of the shells (methods run: r²SCAN) used 9.6 vCPU-minutes.", "Of these, the runs added for the analysis of the Fermi level (methods run: r²SCAN) used 11 vCPU-minutes.", "A calculation may also rest on runs that weren't added for it."]}}